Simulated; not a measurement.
{"what": "Decomposition of RhCl(PF3)2 in the gas", "formula": "RhP2ClF6", "about": "The first step by which one uncharged molecule falls into two, in the gas, which competes with atomic layer deposition. Routes of several steps, chains of radicals, reactions between molecules and those on surfaces weren't searched, and any of them can be far faster. The molecule is a precursor, a co-reactant or a possible by-product of a cycle that deposits a conductor, and may never have been made. Formulas show which atoms are joined, and no multiple bonds.", "method": {"program": "The DFT code, in Gaussian basis sets, with all electrons and scalar relativity (X2C), but for the values that are marked as in plane waves.", "search": "The learned potential OrbMol-v2 searched each species' shapes, conformers and spins. It also ranked the breaking of every bond outside a ring, and the usual eliminations, in which an atom or group moves through a ring of up to six to another that then leaves. It sought the saddles of up to six with low products. DFT followed the loss of each ligand from a metal, and what the potential found likeliest of the rest. Retro-ene steps, those that break two bonds of a ring, and most within one alkyl group weren't searched.", "structures": "The lowest few forms of each low spin, and the saddles, were relaxed in PBE0-D3(BJ), which also gave the harmonic vibrations. That used x2c-TZVPPall on C and H, and the energies' basis on other atoms.", "energies": "Single points on those structures, each with a search for lower electronic states, in x2c-TZVPPall (quadruple zeta from K on) with added diffuse functions, and with no counterpoise correction. Open shells are unrestricted, and so is a singlet where that lowers it. Each species has the spin that is lowest in ωB97M-V, which is the main method, and a saddle has the molecule's. ωB97M(2) is a double hybrid, which can fail badly for a partly filled d shell.", "CCSD(T)": "On restricted Hartree–Fock orbitals, in x2c-TZVPPall, plus MP2's change on going to x2c-QZVPPall with added diffuse functions. Hf to Hg instead have cc-pwCVTZ-PP and cc-pwCVQZ-PP, with core potentials. The valence is correlated, with any shells just under it. It isn't extrapolated to a complete basis.", "plane_waves": "Four functionals that are used on metals' surfaces are shown for comparison, and enter no rate. They are PAW single points on the same structures and spins, with 10 Å or more between periodic images, and cutoffs centred on 510 or 570 eV. RPBE has no dispersion, and optB88-vdW is close kin to rev-vdW-DF2, so their agreement shows little.", "thermal_terms": "An ideal gas of rigid rotors with unscaled harmonic vibrations, in one conformer. The entropy of modes under about 100 cm⁻¹ is damped by Grimme's formula. All the methods share these terms, and the spin–orbit shift.", "charges_and_bond_orders": "Intrinsic charges come from the DFT code's own form of intrinsic atomic orbitals, and bond orders are Wiberg–Mayer indices in similar orbitals.", "rates": "A channel with a saddle has transition-state theory's rate, with no tunnelling. One without is a rough ceiling, as no path was calculated: the equilibrium constant, times the rate at which its products would rejoin at every collision of hard spheres 5 Å across. That ceiling and kT/h cap every channel. A barrier to rejoining, a change of spin or the need to line up can make the real rate lower by powers of ten. Each is then slowed to 100 Pa of N2 by Lindemann and Hinshelwood's formula, with strong collisions and harmonic states. They're forward rates alone, and an error of 10 kJ/mol changes one 8-fold at 300 °C. The shared entropies' error can be tenfold too, and isn't in the spread."}, "check_against_measurements": "On 25 measured binding enthalpies of neutral ligands (mostly CO on transition metals, and amines and ethers on group 13), ωB97M-V is off by a mean of 13 kJ/mol (12%), and misses the marks that were set beforehand. On 30 measured transition metals' bond enthalpies (nearly all to F, Cl or methyl, and none of them to Zr or Hf), ωB97M-V is off by a mean of 18 kJ/mol (4.8%), and passes the marks that were set beforehand. On 19 measured enthalpies of splitting dimers (halides of Li, Na, K, Al, Ga, In, Sn and Fe, and Al2Me6), ωB97M-V is off by a mean of 5 kJ/mol (3.1%), and passes the marks that were set beforehand. Its cases on iron's chlorides hadn't all given a value. Those had too few cases like this molecule's fastest channel to check it. Against 5 measured rates of silanes' and aluminium alkyls' eliminations at high pressure, the rates were off by a mean factor of 18.1 in ωB97M-V, 19.8 in PBE0-D3(BJ) and 86.0 in r²SCAN-D4. As free-energy barriers, in ωB97M-V, 8 differences between them of over 0.2 eV (0.68 on average) were 29% off, and 100% had the right sign. So ωB97M-V missed our pass mark (tenfold, with differences under 50% off and 85% right in sign). No transition metal's rate was checked, nor the slowing at low pressure.", "searched": {"starts_of_the_molecule": 26, "channels_ranked_by_the_learned_potential": 6, "saddles_sought": 0, "saddles_that_it_found": 0}, "doubts": ["Some of these results are doubtful; see the notes after them."], "channels": [{"reaction": "Rh2Cl2(PF3)4 → Rh2Cl2(PF3)3 + PF3", "how": "a ligand leaves the metal", "products_less_the_molecule": {"enthalpy_at_298_K_kJ_per_mol": {"ωB97M-V": 210.1, "PBE0-D3(BJ)": 228.7, "r²SCAN-D4": 246.2, "ωB97M(2)": 234.9}, "agreement": "They agree on its sign, and span 36 kJ/mol, or 17% of ωB97M-V's.", "the_same_in_plane_waves": {"rev-vdW-DF2": 216.6, "r²SCAN+rVV10": 249.3, "optB88-vdW": 213.8, "RPBE": 173.0}, "spin–orbit_shift_within_those_kJ_per_mol (self-consistent two-component PBE0's)": -1.5, "PBE0-D3(BJ)_entropy_at_298_K_and_1_bar_J_per_mol_K": 198}, "ceiling_on_the_forward_rate_at_300_°C": {"log10_per_s_in_100_Pa_of_N2": {"ωB97M-V": 1.0, "PBE0-D3(BJ)": -0.7, "r²SCAN-D4": -2.3, "ωB97M(2)": -1.3}, "in_ωB97M-V": {"at_high_pressure": {"log10_per_s": 1.0, "Arrhenius_energy_kJ_per_mol": 210, "log10_of_the_prefactor_per_s": 20.1}, "log10_of_the_share_of_10_Pa_of_this_reactant_that_this_step_alone_would_split_at_equilibrium": -2.3}}}, {"reaction": "RhCl(PF3)2 → RhCl(PF3) + PF3", "how": "a ligand leaves the metal", "products_less_the_molecule": {"enthalpy_at_298_K_kJ_per_mol": {"ωB97M-V": 184.2, "PBE0-D3(BJ)": 198.8, "r²SCAN-D4": 224.9, "ωB97M(2)": 222.3, "CCSD(T)": 215.0}, "agreement": "They agree on its sign, and span 41 kJ/mol, or 22% of ωB97M-V's.", "the_same_in_plane_waves": {"rev-vdW-DF2": 237.8, "r²SCAN+rVV10": 229.9, "optB88-vdW": 227.9, "RPBE": 182.3}, "spin–orbit_shift_within_those_kJ_per_mol (self-consistent two-component PBE0's)": -2.7, "PBE0-D3(BJ)_entropy_at_298_K_and_1_bar_J_per_mol_K": 187}, "spin": "Reaching the products' lowest spins needs a change of spin, whose crossing wasn't calculated.", "ceiling_on_the_forward_rate_at_300_°C": {"log10_per_s_in_100_Pa_of_N2": {"ωB97M-V": 2.2, "PBE0-D3(BJ)": 1.2, "r²SCAN-D4": -0.9, "ωB97M(2)": -0.7, "CCSD(T)": 0.0}, "in_ωB97M-V": {"at_high_pressure": {"log10_per_s": 2.9, "Arrhenius_energy_kJ_per_mol": 185, "log10_of_the_prefactor_per_s": 19.7}, "log10_of_the_share_of_10_Pa_of_this_reactant_that_this_step_alone_would_split_at_equilibrium": -1.4}}}, {"reaction": "RhCl(PF3)2 → Rh(PF3)2 + Cl", "how": "a ligand leaves the metal", "products_less_the_molecule": {"enthalpy_at_298_K_kJ_per_mol": {"ωB97M-V": 356.2, "PBE0-D3(BJ)": 357.2, "r²SCAN-D4": 374.8, "ωB97M(2)": 370.7, "CCSD(T)": 365.1}, "agreement": "They agree on its sign, and span 19 kJ/mol, or 5% of ωB97M-V's.", "the_same_in_plane_waves": {"rev-vdW-DF2": 367.0, "r²SCAN+rVV10": 379.0, "optB88-vdW": 360.3, "RPBE": 331.2}, "spin–orbit_shift_within_those_kJ_per_mol (self-consistent two-component PBE0's)": -3.7, "PBE0-D3(BJ)_entropy_at_298_K_and_1_bar_J_per_mol_K": 143}, "ceiling_on_the_forward_rate_at_300_°C": {"log10_per_s_in_100_Pa_of_N2": {"ωB97M-V": -15.0, "PBE0-D3(BJ)": -15.1, "r²SCAN-D4": -16.7, "ωB97M(2)": -16.3, "CCSD(T)": -15.8}, "in_ωB97M-V": {"at_high_pressure": {"log10_per_s": -15.0, "Arrhenius_energy_kJ_per_mol": 357, "log10_of_the_prefactor_per_s": 17.5}, "log10_of_the_share_of_10_Pa_of_this_reactant_that_this_step_alone_would_split_at_equilibrium": -10.4}}}], "oligomers": {"Rh2Cl2(PF3)4 → 2 RhCl(PF3)2": {"enthalpy_at_298_K_kJ_per_mol": {"ωB97M-V": 247.7, "PBE0-D3(BJ)": 240.4, "r²SCAN-D4": 238.9, "ωB97M(2)": 268.2}, "agreement": "They agree on its sign, and span 29 kJ/mol, or 12% of ωB97M-V's.", "the_same_in_plane_waves": {"rev-vdW-DF2": 223.5, "r²SCAN+rVV10": 242.1, "optB88-vdW": 227.2, "RPBE": 156.1}, "spin–orbit_shift_within_those_kJ_per_mol (self-consistent two-component PBE0's)": -0.1, "PBE0-D3(BJ)_entropy_at_298_K_and_1_bar_J_per_mol_K": 215}, "log10_of_the_share_of_formula_units_that_are_single_in_10_Pa": {"100 °C": {"ωB97M-V": -10.0, "PBE0-D3(BJ)": -9.5, "r²SCAN-D4": -9.4, "ωB97M(2)": -11.4}, "200 °C": {"ωB97M-V": -6.3, "PBE0-D3(BJ)": -5.9, "r²SCAN-D4": -5.8, "ωB97M(2)": -7.4}, "300 °C": {"ωB97M-V": -3.9, "PBE0-D3(BJ)": -3.6, "r²SCAN-D4": -3.5, "ωB97M(2)": -4.8}, "400 °C": {"ωB97M-V": -2.2, "PBE0-D3(BJ)": -1.9, "r²SCAN-D4": -1.9, "ωB97M(2)": -3.0}}}, "these_channels_together": {"conditions": "10 Pa of the vapour in 100 Pa of N2. In ωB97M-V at 300 °C the fastest is Rh2Cl2(PF3)4 → Rh2Cl2(PF3)3 + PF3, which has only a ceiling. Each channel is weighted by the share of the formula units that are in its reactant.", "fastest_of_them_at_300_°C": "the same in every method", "log10_of_the_ceiling_on_the_forward_rate_per_s": {"100 °C": {"ωB97M-V": -9.3, "PBE0-D3(BJ)": -11.9, "r²SCAN-D4": -14.3, "ωB97M(2)": -12.8}, "200 °C": {"ωB97M-V": -3.0, "PBE0-D3(BJ)": -5.1, "r²SCAN-D4": -7.0, "ωB97M(2)": -5.8}, "300 °C": {"ωB97M-V": 1.0, "PBE0-D3(BJ)": -0.7, "r²SCAN-D4": -2.3, "ωB97M(2)": -1.3}, "400 °C": {"ωB97M-V": 3.8, "PBE0-D3(BJ)": 2.4, "r²SCAN-D4": 1.1, "ωB97M(2)": 1.9}}, "spread_across_methods_in_powers_of_ten": {"100 °C": 5.1, "200 °C": 4.0, "300 °C": 3.3, "400 °C": 2.8}, "°C_at_which_the_ceiling_on_the_forward_rate_reaches_0.01_per_s": {"ωB97M-V": 220, "PBE0-D3(BJ)": 265, "r²SCAN-D4": 305, "ωB97M(2)": 280}, "°C_at_which_Rh2Cl2(PF3)4 → Rh2Cl2(PF3)3 + PF3_alone_would_split_1%_of_10_Pa_of_its_reactant_at_equilibrium": {"ωB97M-V": 320, "PBE0-D3(BJ)": 370, "r²SCAN-D4": 420, "ωB97M(2)": 390}}, "species": [{"species": "RhCl(PF3)2", "spin_in_ωB97M-V": "singlet", "spins_relaxed_in_DFT": ["singlet"], "in_PBE0-D3(BJ)": {"ligands": [{"ligand": "Cl", "count": 1, "distances_Å": {"Rh–Cl": [2.242]}, "summed_bond_order": 0.52, "intrinsic_charge_e": -0.52}, {"ligand": "PF3", "count": 1, "distances_Å": {"Rh–P": [2.141]}, "summed_bond_order": 0.84, "intrinsic_charge_e": 0.16}, {"ligand": "PF3", "count": 1, "distances_Å": {"Rh–P": [2.078]}, "summed_bond_order": 1.04, "intrinsic_charge_e": 0.34}], "centre's_charge_e": {"intrinsic": 0.01, "Bader": 0.11}, "dipole_moment_D": 2.56, "highest_filled_level_eV": -7.61, "orbital_gap_eV": 4.24, "zero_point_energy_kJ_per_mol": 61.2, "entropy_at_298_K_J_per_mol_K": 467, "atoms_Å": "Rh 0.000 0.000 0.000; Cl -0.607 -0.111 2.155; F -1.047 0.386 -2.936; P 0.260 0.155 -2.120; F 0.845 -1.029 -2.939; F 1.127 1.289 -2.735; F 2.468 -1.602 1.001; P 2.033 -0.286 0.319; F 3.036 -0.289 -0.866; F 2.755 0.721 1.240"}}, {"species": "Rh2Cl2(PF3)4", "spin_in_ωB97M-V": "singlet", "spins_relaxed_in_DFT": ["singlet"], "in_PBE0-D3(BJ)": {"ligands": [{"ligand": "Cl, bridging", "count": 1, "distances_Å": {"Rh–Cl": [2.375, 2.375]}, "summed_bond_order": 0.65, "intrinsic_charge_e": -0.42}, {"ligand": "PF3", "count": 4, "distances_Å": {"Rh–P": [2.128]}, "summed_bond_order": 0.87, "intrinsic_charge_e": 0.23}, {"ligand": "Cl, bridging", "count": 1, "distances_Å": {"Rh–Cl": [2.386, 2.387]}, "summed_bond_order": 0.62, "intrinsic_charge_e": -0.42}], "distances_from_the_first_centre_to_the_others_Å": [3.018], "first_centre's_charge_e": {"intrinsic": -0.04, "Bader": 0.15}, "atoms_Å": "Rh 0.000 0.000 0.000; Cl 2.360 0.029 0.260; F -2.766 -1.498 -0.397; P -2.066 -0.118 -0.495; F -2.465 0.238 -1.952; F -3.130 0.737 0.251; F 0.881 2.128 2.191; P -0.332 1.543 1.427; F -1.266 1.270 2.639; F -0.976 2.876 0.951; Rh 2.162 -0.076 -2.104; Cl 0.458 -1.679 -1.633; F 0.285 0.130 -4.628; P 1.719 -0.252 -4.177; F 1.796 -1.658 -4.827; F 2.518 0.544 -5.249; F 3.239 2.733 -3.142; P 3.652 1.404 -2.450; F 4.873 1.060 -3.348; F 4.411 1.998 -1.238"}}, {"species": "RhCl(PF3)", "spin_in_ωB97M-V": "triplet", "spins_relaxed_in_DFT": ["singlet", "triplet"], "other_low_spins'_electronic_energies_over_it_kJ_per_mol": {"singlet": {"ωB97M-V": 12.0, "PBE0-D3(BJ)": 17.6, "r²SCAN-D4": 10.7, "ωB97M(2)": -1.6}}, "in_PBE0-D3(BJ)": {"ligands": [{"ligand": "Cl", "count": 1, "distances_Å": {"Rh–Cl": [2.268]}, "summed_bond_order": 0.52, "intrinsic_charge_e": -0.62}, {"ligand": "PF3", "count": 1, "distances_Å": {"Rh–P": [2.193]}, "summed_bond_order": 0.79, "intrinsic_charge_e": 0.1}], "centre's_charge_e": {"intrinsic": 0.51, "Bader": 0.53}, "atoms_Å": "Rh 0.000 0.000 0.000; Cl -0.756 0.718 2.015; F -0.252 -0.811 -3.135; P 0.751 -0.650 -1.955; F 1.465 -2.029 -2.071; F 1.818 0.222 -2.678"}}, {"species": "PF3", "spin_in_ωB97M-V": "singlet", "in_PBE0-D3(BJ)": {"bond_lengths_Å": {"P–F": [1.57]}, "atoms_Å": "F 0.000 0.000 0.000; P -0.505 -0.450 -1.419; F -0.763 -1.964 -1.078; F -1.989 0.050 -1.281"}}, {"species": "Rh(PF3)2", "spin_in_ωB97M-V": "doublet", "spins_relaxed_in_DFT": ["doublet"], "in_PBE0-D3(BJ)": {"ligands": [{"ligand": "PF3", "count": 2, "distances_Å": {"Rh–P": [2.139]}, "summed_bond_order": 0.95, "intrinsic_charge_e": 0.09}], "centre's_charge_e": {"intrinsic": -0.18, "Bader": -0.11}, "atoms_Å": "Rh 0.000 0.000 0.000; F 1.679 2.693 -0.255; P 0.619 1.951 0.621; F 1.259 2.254 2.022; F -0.453 3.088 0.636; F -2.226 0.243 -2.347; P -0.726 0.469 -1.955; F -0.081 -0.155 -3.240; F -0.631 1.966 -2.395"}}, {"species": "Cl", "spin_in_ωB97M-V": "doublet"}, {"species": "Rh2Cl2(PF3)3", "spin_in_ωB97M-V": "singlet", "spins_relaxed_in_DFT": ["singlet", "triplet"], "other_low_spins'_electronic_energies_over_it_kJ_per_mol": {"triplet": {"ωB97M-V": 20.3, "PBE0-D3(BJ)": 14.0, "r²SCAN-D4": 7.3, "ωB97M(2)": 35.5}}, "in_PBE0-D3(BJ)": {"ligands": [{"ligand": "Cl, bridging", "count": 1, "distances_Å": {"Rh–Cl": [2.275, 2.38]}, "summed_bond_order": 0.93, "intrinsic_charge_e": -0.29}, {"ligand": "PF3", "count": 2, "distances_Å": {"Rh–P": [2.123]}, "summed_bond_order": 0.9, "intrinsic_charge_e": 0.22}, {"ligand": "Cl, bridging", "count": 1, "distances_Å": {"Rh–Cl": [2.365, 2.406]}, "summed_bond_order": 0.63, "intrinsic_charge_e": -0.45}, {"ligand": "PF3", "count": 1, "distances_Å": {"Rh–P": [2.108]}, "summed_bond_order": 0.97, "intrinsic_charge_e": 0.2}], "distances_from_the_first_centre_to_the_others_Å": [2.978], "first_centre's_charge_e": {"intrinsic": -0.03, "Bader": 0.14}, "atoms_Å": "Rh 0.000 0.000 0.000; Cl 2.060 1.175 -0.202; F -1.980 2.005 1.472; P -1.183 1.755 0.161; F -2.343 1.992 -0.846; F -0.486 3.135 0.044; F -1.972 -2.327 -0.850; P -1.684 -1.273 0.251; F -3.121 -0.696 0.402; F -1.688 -2.220 1.480; Rh 2.679 -0.510 1.196; Cl 1.391 -1.957 -0.161; F 2.880 2.005 3.114; P 3.683 0.840 2.466; F 4.344 0.265 3.757; F 4.882 1.682 1.944"}}], "relaxed_again_in_plane_waves": {"method": "From the same search, relaxed in rev-vdW-DF2 with the spin held, and with vibrations by finite differences. Its entropy is harmonic, at 1 bar, with softer modes raised to 50 cm⁻¹.", "species": [{"species": "RhCl(PF3)2", "in_rev-vdW-DF2": {"spin": "singlet", "entropy_at_298_K_J_per_mol_K": 486, "wavenumbers_cm⁻¹_(imaginary_as_negative)": "13 29 53 74 79 186 193 220 236 273 305 351 354 354 370 402 504 534 820 840 846 860 880 894"}}, {"species": "Rh2Cl2(PF3)4", "in_rev-vdW-DF2": {"spin": "singlet", "entropy_at_298_K_J_per_mol_K": 758, "wavenumbers_cm⁻¹_(imaginary_as_negative)": "13 14 21 22 26 32 32 66 75 76 88 96 105 146 196 197 203 208 212 218 220 226 241 250 256 281 291 305 317 327 353 353 358 361 362 363 388 389 497 498 514 522 815 817 841 843 844 849 852 856 861 870 871 894"}}]}, "notes_on_the_results": {"doubts": ["The splitting of Rh2Cl2(PF3)4 isn't counted as decomposition. In ωB97M-V, under 0.1% of the formula units in 10 Pa are single RhCl(PF3)2 at 100 °C, and 0.626% at 400 °C. The total lacks their reactions with each other, and the oligomers' own channels, but for a neutral ligand's loss.", "ωB97M-V's energy of RhCl(PF3)2 → RhCl(PF3) + PF3 is 31 kJ/mol below CCSD(T)'s 226 (both electronic), so the main value is unsure.", "RhCl(PF3) has a degenerate ground state, whose spin–orbit lowering (about 14 kJ/mol to first order) is treated only roughly, and may be off by half or more. Every method shares that error.", "The methods disagree on the spin of RhCl(PF3): the singlet is lower in ωB97M(2). Every value is for the triplet.", "The DFT code warned of Rh2Cl2(PF3)3 in r²SCAN-D4 (unstable start), so that method's value is less sure."]}, "run_times": ["search over shapes, conformers and spins, with the learned potential OrbMol-v2, 6 runs (4 to 20 atoms): 14 to 200 s each on 4 vCPUs (AMD EPYC, Intel Xeon).", "rev-vdW-DF2 relaxations and vibrations in plane waves, in the DFT code (10 atoms): 1,195 s on 8 vCPUs (AMD EPYC).", "single points in four functionals in plane waves, in the DFT code, 6 runs (1 to 10 atoms): 48 to 379 s each on 8 vCPUs (AMD EPYC).", "rev-vdW-DF2 relaxations and vibrations in plane waves, in the DFT code (20 atoms): 2,009 s on 16 vCPUs (AMD EPYC).", "single points in four functionals in plane waves, in the DFT code, 4 runs (16 to 20 atoms): 129 to 589 s each on 16 vCPUs (AMD EPYC, Intel Xeon).", "PBE0-D3(BJ) relaxations and vibrations, in the DFT code, 2 runs (9 to 10 atoms): 423 to 710 s each on 8 vCPUs (AMD EPYC).", "single points in four functionals, with PBE0's charges and bond orders, in the DFT code, 2 runs (9 to 10 atoms): 105 to 167 s each on 8 vCPUs (AMD EPYC).", "survey of the ways to fall apart, with the learned potential OrbMol-v2 (10 atoms): 67 s on 4 vCPUs (AMD EPYC).", "PBE0 single points without and with spin–orbit coupling, in the DFT code, 5 runs (2 to 10 atoms): 3 to 139 s each on 4 vCPUs (AMD EPYC).", "CCSD(T) in a triple-zeta basis, and MP2 in a quadruple-zeta one, in the DFT code, 2 runs (6 to 10 atoms): 605 to 680 s each on 16 vCPUs (AMD EPYC).", "PBE0-D3(BJ) relaxations and vibrations, in the DFT code (20 atoms): 74 s on one H200.", "PBE0-D3(BJ) relaxations and vibrations, in the DFT code, 2 runs (16 to 20 atoms): 1,164 to 3,582 s each on 60 vCPUs (AMD EPYC, Intel Xeon).", "single points in four functionals, with PBE0's charges and bond orders, in the DFT code, 3 runs (16 to 20 atoms): 373 to 808 s each on 16 vCPUs (AMD EPYC, Intel Xeon).", "PBE0 single points without and with spin–orbit coupling, in the DFT code (20 atoms): 126 s on 16 vCPUs (Intel Xeon).", "CCSD(T), not tried on CPUs once it had given no value on a GPU, 2 runs: 1 s each on 4 vCPUs (AMD EPYC).", "PBE0-D3(BJ) relaxations and vibrations, in the DFT code, 3 runs (1 to 6 atoms): 5 to 4,917 s each on 4 vCPUs (AMD EPYC).", "single points in four functionals, with PBE0's charges and bond orders, in the DFT code, 4 runs (1 to 6 atoms): 4 to 303 s each on 4 vCPUs (AMD EPYC).", "CCSD(T) in a triple-zeta basis, and MP2 in a quadruple-zeta one, in the DFT code, 2 runs (1 to 4 atoms): 3 to 8 s each on 4 vCPUs (AMD EPYC).", "CCSD(T) in a triple-zeta basis, and MP2 in a quadruple-zeta one, in the DFT code, in which at least one calculation stopped for want of memory (9 atoms): 299 s on 16 vCPUs (AMD EPYC).", "CCSD(T) in a triple-zeta basis, and MP2 in a quadruple-zeta one, in the DFT code (9 atoms): 951 s on 32 vCPUs (AMD EPYC).", "PBE0 single points without and with spin–orbit coupling, in the DFT code (16 atoms): 482 s on 8 vCPUs (AMD EPYC)."]}